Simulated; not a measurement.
{"reaction": "Ge(nBu)Cl3 → GeHCl3 + C4H8", "what": "β-Hydride elimination from nBu in butyltrichlorogermane, in the gas", "ligands": {"nBu": "butyl"}, "about": "Each species is calculated as one uncharged molecule in vacuum, in its lowest form found, whatever its form in a real solid, liquid or vapour. Molecules are chosen to fill series, and some have never been made.", "series": ["β-Hydride elimination from nBu in M(nBu)Cl3, in the gas", "β-Hydride elimination from X in GeCl3X, in the gas"], "method": {"program": "The DFT code, in Gaussian basis sets, with all electrons and scalar relativity (X2C).", "structures": "Shapes, conformers and spins were searched with the learned potential OrbMol-v2. The lowest few of each spin were then relaxed in PBE0-D3(BJ), which also gave the harmonic vibrations. That used x2c-TZVPPall on C and H, and the energies' basis on other atoms.", "energies": "Single points on those structures, each with a search for lower electronic states, in x2c-TZVPPall (quadruple zeta from K on) with added diffuse functions, and with no counterpoise correction. Open shells are unrestricted, and so is a singlet where that lowers it. Each species has the spin that is lowest in ωB97M-V, which is the main method. ωB97M(2) is a double hybrid.", "CCSD(T)": "On restricted Hartree–Fock orbitals, in x2c-TZVPPall, plus MP2's change on going to x2c-QZVPPall with added diffuse functions. Hf to Hg instead have cc-pwCVTZ-PP and cc-pwCVQZ-PP, with core potentials. The valence is correlated, with any shells just under it, and the rest is frozen. It isn't extrapolated to a complete basis.", "thermal_terms": "An ideal gas at 1 bar, of rigid rotors with PBE0-D3(BJ)'s unscaled harmonic vibrations. The entropy of modes under about 100 cm⁻¹ is damped by Grimme's formula. Only one conformer counts, so entropies and free energies of floppy molecules are rough. All the methods share these terms, and the spin–orbit shift.", "charges_and_bond_orders": "Intrinsic charges and spin populations come from the DFT code's own form of intrinsic atomic orbitals, and bond orders are Wiberg–Mayer indices in similar orbitals.", "spin_orbit_coupling": "Only degenerate radicals' first-order lowering is counted, from their PBE0 orbitals, or for a free atom from the DFT code's built-in PBE atom."}, "check_against_measurements": "This kind of step is unchecked, as the check had no such case. On 16 measured enthalpies of reductive elimination (of H2, CH4, SiH4 or a halogen, mostly from groups 13 and 14), ωB97M-V is off by a mean of 11 kJ/mol (3.7%), and passes the marks that were set beforehand.", "check_of_the_search": "Of 139 random reactions that were searched again, with 2.5 times the effort and other random starts, 0 of 263 species and 2 of 32 saddles came out over 4 kJ/mol lower. The largest fall in a barrier was 41 kJ/mol (13%). The reaction enthalpies moved by a mean of 0.1 kJ/mol (0.04%). That leaves out 1 whose repeat hadn't ended.", "products_less_reactants": {"enthalpy_at_298_K_kJ_per_mol": {"ωB97M-V": 134.3, "PBE0-D3(BJ)": 145.5, "r²SCAN-D4": 137.0, "ωB97M(2)": 137.8, "CCSD(T)": 134.9}, "agreement": "The 5 values agree on its sign. They span 11 kJ/mol, or 8% of ωB97M-V's.", "its_parts_kJ_per_mol": {"ωB97M-V electronic energy": 150.5, "spin–orbit shift": 0.0, "PBE0-D3(BJ) zero-point energy": -16.0, "heating to 298 K": -0.3}, "PBE0-D3(BJ)_entropy_at_298_K_J_per_mol_K": 165, "ωB97M-V_Gibbs_energy_at_1_bar_kJ_per_mol": {"298 K": 85, "500 K": 49, "700 K": 12}, "D3(BJ)_dispersion's_part_of_PBE0's_value_kJ_per_mol": 13.0}, "barrier": {"path": "One step, in the reactant's spin, in which a hydrogen moves from the ligand's β carbon to the centre, through a four-membered ring. No other mechanism was searched, and one may be faster.", "search": "It's the lowest found in 24 tries with the learned potential OrbMol-v2, refined in PBE0-D3(BJ). It was followed downhill to both sides in PBE0-D3(BJ) too.", "check_against_measurements": "This reaction counts as unchecked, as the check had too few cases like it. A check on 9 measured activation energies (of β-hydride elimination from alkyls of B, Al and Ga, and of the decay of SiH4, Si2H6 and GeH4) missed its marks, as only 5 gave a saddle in PBE0. With ωB97M-V added for such saddles, 9 of the same cases give one, and ωB97M-V is off by a mean of 10 kJ/mol (6.3%), and most on Si2H6, whose saddle lies under its products. Its changes between like molecules are 83% off, and too few are clear for a verdict.", "from_the_separate_reactants_to_the_saddle_without_tunnelling": {"enthalpy_at_298_K_kJ_per_mol": {"ωB97M-V": 322.1, "PBE0-D3(BJ)": 314.8, "r²SCAN-D4": 304.2, "ωB97M(2)": 330.4, "CCSD(T)": 331.4}, "agreement": "The 5 values agree on its sign. They span 27 kJ/mol, or 8% of ωB97M-V's.", "its_parts_kJ_per_mol": {"ωB97M-V electronic energy": 338.5, "spin–orbit shift": 0.0, "PBE0-D3(BJ) zero-point energy": -14.8, "heating to 298 K": -1.5}, "PBE0-D3(BJ)_entropy_at_298_K_J_per_mol_K": -10, "ωB97M-V_Gibbs_energy_at_1_bar_kJ_per_mol": {"298 K": 325, "500 K": 326, "700 K": 326}, "D3(BJ)_dispersion's_part_of_PBE0's_value_kJ_per_mol": -6.0}, "saddle_in_PBE0-D3(BJ)": {"imaginary_wavenumber_cm⁻¹": 740, "breaking": [{"bond": "C–H", "length_Å": 1.853, "order": 0.2}, {"bond": "Ge–C", "length_Å": 2.034, "order": 0.62}], "forming": [{"bond": "Ge–H", "length_Å": 1.623, "order": 0.62}], "moving_hydrogen's_intrinsic_charge_e": -0.08, "centre's_intrinsic_charge_e": 0.93, "atoms_Å": "Ge 0.000 0.000 0.000; C 0.405 -3.722 1.521; C 1.244 -3.051 0.453; C 0.500 -2.225 -0.516; C 1.093 -1.164 -1.260; H 1.009 -4.422 2.098; H 0.002 -2.976 2.207; H -0.431 -4.274 1.086; H 1.722 -3.809 -0.190; H 2.060 -2.466 0.882; H -0.461 -2.597 -0.862; H -0.514 -1.340 0.757; H 2.148 -0.975 -1.097; H 0.712 -0.982 -2.259; Cl 1.476 0.121 1.688; Cl -1.940 -0.165 -1.119; Cl 0.132 2.141 -0.372"}}, "rates": {"method": "Transition-state theory for this one path, with no tunnelling or recrossing. It's capped where the step or its reverse would outrun the collisions of hard spheres 5 Å across. It's the forward rate alone, in the high-pressure limit, so a small molecule at a reactor's pressure can be far slower, and a surface far faster. The rates aren't checked against measurements, and an error of 10 kJ/mol changes one 8-fold at 300 °C. The methods share their entropies, whose error can be tenfold too, and isn't in the spread.", "200 °C": {"log10_of_the_rate_per_s": {"ωB97M-V": -23.0, "PBE0-D3(BJ)": -22.2, "r²SCAN-D4": -21.0, "ωB97M(2)": -23.9, "CCSD(T)": -24.0}, "spread_across_methods_in_powers_of_ten": 3.0, "in_ωB97M-V": {"set_by": "the saddle", "ΔH_kJ_per_mol": 322, "log10_of_the_prefactor_of_exp(−ΔH/RT)_per_s": 12.6}}, "300 °C": {"log10_of_the_rate_per_s": {"ωB97M-V": -16.7, "PBE0-D3(BJ)": -16.0, "r²SCAN-D4": -15.0, "ωB97M(2)": -17.4, "CCSD(T)": -17.5}, "spread_across_methods_in_powers_of_ten": 2.5, "in_ωB97M-V": {"set_by": "the saddle", "ΔH_kJ_per_mol": 322, "log10_of_the_prefactor_of_exp(−ΔH/RT)_per_s": 12.7}}, "400 °C": {"log10_of_the_rate_per_s": {"ωB97M-V": -12.2, "PBE0-D3(BJ)": -11.6, "r²SCAN-D4": -10.8, "ωB97M(2)": -12.8, "CCSD(T)": -12.9}, "spread_across_methods_in_powers_of_ten": 2.1, "in_ωB97M-V": {"set_by": "the saddle", "ΔH_kJ_per_mol": 322, "log10_of_the_prefactor_of_exp(−ΔH/RT)_per_s": 12.8}}}, "species": [{"species": "Ge(nBu)Cl3", "name": "butyltrichlorogermane", "formula": "C4H9Cl3Ge", "spin": "singlet", "starts_relaxed": {"by the learned potential": 32, "by DFT, until clearly higher": 3}, "in_PBE0-D3(BJ)": {"bonds_to_the_centre": [{"ligand": "nBu", "count": 1, "distances_Å": {"Ge–C": 1.929}, "bond_order": 0.88, "relaxed_force_constant_N_per_m": 262, "ligand's_intrinsic_charge_e": -0.14}, {"ligand": "Cl", "count": 3, "distances_Å": {"Ge–Cl": 2.138}, "bond_order": 0.87, "relaxed_force_constant_N_per_m": 249, "ligand's_intrinsic_charge_e": -0.3}], "angles_degrees": {"C–Ge–Cl": [111, 112], "Cl–Ge–Cl": [107]}, "centre's_charge_e": {"intrinsic": 1.04, "Bader": 1.84}, "dipole_moment_D": 3.34, "highest_filled_level_eV": -8.78, "orbital_gap_eV": 7.47, "zero_point_energy_kJ_per_mol": 333.6, "entropy_at_298_K_J_per_mol_K": 457, "strongest_harmonic_infrared_bands_[cm⁻¹,km/mol]": [[407, 31], [431, 172], [3046, 48], [3119, 42], [3126, 28]], "atoms_Å": "Ge 0.000 0.000 0.000; C 0.712 -5.005 1.905; C 1.246 -3.976 0.925; C 0.458 -2.674 0.961; C 1.001 -1.649 -0.021; H 1.287 -5.931 1.864; H 0.754 -4.631 2.930; H -0.330 -5.251 1.687; H 1.222 -4.382 -0.091; H 2.298 -3.765 1.144; H -0.593 -2.881 0.738; H 0.483 -2.263 1.975; H 2.036 -1.377 0.200; H 0.963 -2.011 -1.052; Cl 0.014 0.899 1.940; Cl -2.047 -0.326 -0.524; Cl 0.789 1.433 -1.373"}}, {"species": "GeHCl3", "name": "trichlorogermane", "formula": "HCl3Ge", "spin": "singlet", "starts_relaxed": {"by the learned potential": 16, "by DFT, until clearly higher": 3}, "in_PBE0-D3(BJ)": {"bonds_to_the_centre": [{"ligand": "H", "count": 1, "distances_Å": {"Ge–H": 1.516}, "bond_order": 0.87, "relaxed_force_constant_N_per_m": 286, "ligand's_intrinsic_charge_e": -0.07}, {"ligand": "Cl", "count": 3, "distances_Å": {"Ge–Cl": 2.123}, "bond_order": 0.9, "relaxed_force_constant_N_per_m": 267, "ligand's_intrinsic_charge_e": -0.28}], "angles_degrees": {"Cl–Ge–Cl": [108], "Cl–Ge–H": [110, 111]}, "centre's_charge_e": {"intrinsic": 0.92, "Bader": 1.84}, "dipole_moment_D": 1.48, "highest_filled_level_eV": -9.39, "orbital_gap_eV": 7.68, "zero_point_energy_kJ_per_mol": 32.2, "entropy_at_298_K_J_per_mol_K": 329, "strongest_harmonic_infrared_bands_[cm⁻¹,km/mol]": [[178, 7], [416, 12], [444, 189], [702, 101], [2209, 36]], "atoms_Å": "Ge 0.000 0.000 0.000; H 1.104 -0.833 -0.620; Cl 0.609 2.025 0.188; Cl -0.490 -0.735 1.931; Cl -1.747 -0.065 -1.206"}}, {"species": "C4H8", "name": "1-butene", "formula": "C4H8", "smiles": "C=CCC", "spin": "singlet"}], "run_times": ["search over shapes, conformers and spins, with the learned potential OrbMol-v2, 3 runs (5 to 17 atoms): 15 to 94 s each on 4 vCPUs (AMD EPYC).", "PBE0-D3(BJ) relaxations and vibrations, in the DFT code (17 atoms): 331 s on 8 vCPUs (AMD EPYC).", "single points in four functionals, with PBE0's charges and bond orders, in the DFT code, 2 runs (17 atoms): 132 to 171 s each on 8 vCPUs (AMD EPYC).", "PBE0-D3(BJ) relaxations and vibrations, in the DFT code, 2 runs (5 to 12 atoms): 38 to 222 s each on 4 vCPUs (AMD EPYC).", "single points in four functionals, with PBE0's charges and bond orders, in the DFT code, 2 runs (5 to 12 atoms): 33 to 49 s each on 4 vCPUs (AMD EPYC).", "CCSD(T) in a triple-zeta basis, and MP2 in a quadruple-zeta one, in the DFT code, 2 runs (17 atoms): 577 to 645 s each on 16 vCPUs (AMD EPYC, Intel Xeon).", "CCSD(T) in a triple-zeta basis, and MP2 in a quadruple-zeta one, in the DFT code, 2 runs (5 to 12 atoms): 20 to 26 s each on 8 vCPUs (AMD EPYC).", "search for the saddle point, with the learned potential OrbMol-v2 (17 atoms): 220 s on 4 vCPUs (AMD EPYC).", "PBE0-D3(BJ) saddle search and vibrations, in the DFT code (17 atoms): 804 s on 8 vCPUs (AMD EPYC)."]}